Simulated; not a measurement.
{"formula": "Co2TiGa", "space_group": "Fm-3m", "property": "a calculation that gave no result", "of": "relaxed structure and ground state", "method": {"name": "OFR2", "program": "VASP 6.6.1", "in_general": "The crystal is relaxed with density functional theory in VASP, a plane-wave PAW code, using OFR2, a meta-GGA functional that takes the density's Laplacian in place of the orbitals' kinetic energy, with spin. DFT starts from a learned potential's guess (PET-MAD or PET-OMat) where that lies near the starting structure, and from the starting structure too where the guess goes far. A few collinear magnetic orders are tried wherever a moment survives, and the relaxation keeps the starting symmetry unless such an order lowers it. All this is at 0 K, for perfectly ordered crystals, without zero-point energy, spin–orbit coupling, a Hubbard U or long-range dispersion forces. VASP gives the energies, forces and stresses, and our own optimiser moves the atoms and the cell, with the stress corrected for the finite cutoff. In our tests 14 of 17 magnets with up to four atoms gave a result, for 4 to 38 core-hours each, and most larger ones hadn't after three hours on 16 CPUs. Its stress missed its energy's slope by enough to move the volumes of elemental H, Mn and Fe by 4 to 5%, and its forces on Zr were noisy by up to 0.08 eV/Å. Two elements that it doesn't take here converged in it to energies that seem too low by over 0.1 eV per atom, and a compound could do the same."}, "notes": ["Its times may leave out other runs that it had begun."], "structure": {"relaxed_in": null, "starting_structure": "a measured one from the Crystallography Open Database", "before_relaxation": {"space_group": "Fm-3m", "cell": {"a": 5.848}, "sites": [["Co", "8c", 0.25, 0.25, 0.25], ["Ti", "4a", 0, 0, 0], ["Ga", "4b", 0.5, 0.5, 0.5]]}}, "notes_on_the_results": {"notes": ["The electrons settled in another state when the bands were calculated."]}, "run_times": {"this_calculation": ["VASP, OFR2 single point, 8 runs (light settings): from 52 s (4 atoms, 8×8×8 k-mesh) to 8.8 min (8 atoms, 256 k-points, spin-polarised) on 4 vCPUs (AMD EPYC), summing to 32 min.", "VASP, OFR2 single point, 2 runs (spin-polarised): 11 min (16 atoms, 128 k-points, light settings) and 53 min (8 atoms, 1,728 k-points) on 16 vCPUs (AMD EPYC).", "VASP, OFR2 single point (16 atoms, 864 k-points, spin-polarised): 30 min on 32 vCPUs (Intel Xeon).", "The learned potential PET-OMat, finite-difference Hessian to precondition DFT's relaxation, 7 runs: from 7 s (8 atoms) to 10 s (16 atoms) on 4 vCPUs, summing to 61 s.", "VASP, OFR2 relaxation, 5 runs (spin-polarised): from 19 min (4 atoms, 432 k-points, 6 steps) to 3.2 h (16 atoms, 128 k-points, 7 steps) on 16 vCPUs, summing to 6.3 h.", "VASP, OFR2 relaxation (16 atoms, 864 k-points, spin-polarised, 6 steps): 5.9 h on 32 vCPUs (Intel Xeon).", "VASP, OFR2 relaxation, with its SCF unconverged (16 atoms, 128 k-points, spin-polarised): 2.1 h on 16 vCPUs (AMD EPYC).", "VASP, OFR2 relaxation, with its SCF unconverged, 2 runs (8 atoms, 1,728 k-points, spin-polarised): 62 to 85 min each on 32 vCPUs (Intel Xeon).", "VASP, check of an input that wasn't run, unfinished: 1 s on 16 vCPUs (AMD EPYC).", "VASP, check of an input that wasn't run, unfinished: 2 s on 32 vCPUs (Intel Xeon).", "VASP, OFR2 single point with band energies, 3 runs (4 atoms, 3,456 k-points, bands at 107 k-points, spin-polarised): 5.0 to 5.9 min each on 16 vCPUs, summing to 16 min.", "Together these used 442 vCPU-hours."]}}